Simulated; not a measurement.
{"formula": "Ba5SnTe6", "space_group": "C2/m", "property": "lattice thermal conductivity", "of": {"temperature_K": 600}, "method": {"name": "the phonons' Boltzmann equation with three-phonon, four-phonon and isotope scattering, and wave-like tunnelling between branches, on forces from r²SCAN+rVV10", "program": "The DFT code, phono3py 4.13 and FourPhonon 1.3, with our own scripts for the force constants", "known_error": "In our tests near 300 K, some in PBEsol, crystals that were too anharmonic for this method or had imaginary modes came out at 0.3 to 4 times the measured value."}, "notes": ["The crystal is taken as perfectly ordered, and any mixing of its elements on one kind of site, as in a solid solution, would usually lower the conductivity, and greatly if their masses differ widely.", "An element's sites are numbered in the order in which the structure lists them.", "Wavevectors q are in the reciprocal axes of the conventional cell. After ≡ comes the shortest equivalent one.", "The values leave out spin–orbit coupling.", "The remaining notes are on the crystal's structure and ground state.", "The gap in r²SCAN+rVV10 is typically 20 to 30% too narrow, by our tests.", "With spin–orbit coupling a gap in r²SCAN+rVV10 is usually too narrow, so it needn't be nearer the real one than the gap without."], "caution": "Some of these results are doubtful; see the notes after them.", "values": {"conductivity_W_per_m_K": null}, "structure": {"cell": {"a": 8.472, "b": 14.67, "c": 8.472, "beta": 109.51}, "sites": [["Ba", "2a", 0, 0, 0], ["Ba", "4g", 0, 0.3315, 0], ["Ba", "4h", 0, 0.1661, 0.5], ["Sn", "2d", 0, 0.5, 0.5], ["Te", "4i", 0.2618, 0, 0.7429], ["Te", "8j", 0.2403, 0.34, 0.7414]], "relaxed_in": "r²SCAN+rVV10", "starting_structure": "a calculated one from the Alexandria database"}, "ground_state": {"method": "r²SCAN+rVV10", "program": "dft", "energy_above_hull_meV_per_atom": 37, "magnetic_order": "none"}, "notes_on_the_results": {"notes": ["The conductivity isn't settled, since in displacements as large as thermal motion's at 600 K the cubic forces are 32.1% of the harmonic ones, and we trust force constants of the lattice at rest only up to 30%. The fitted force constants give no imaginary phonon.", "Its phonons' widths are on average 30.0% of their frequencies, counting none as over 100%, where we trust this perturbation theory only up to 8%. Without four-phonon scattering, whose calculated rates are unsure once they are so high, the mean width would be 14.5%. The solution itself came to 0.49 W/(m K), as a mean over directions. That and the figures below may be far off, and count as no values. In our tests, crystals that were too anharmonic mostly came out at 0.4 to 0.9 times their measured conductivities, but CuI at 4 times. The force constants were fitted to the forces in 118 randomly displaced supercells, with Born charges found by perturbation theory with r²SCAN.", "By direction, the solution came to 0.51 W/(m K) along a, 0.48 along b and 0.51 along c, and its principal values are 0.46, 0.48 and 0.53. The lowest lies 34° from the normal to b and c.", "The heat capacity is 1.00 MJ/(m³ K). In displacements as large as classical thermal motion's, the cubic forces are 32% of the harmonic ones. The strongest bonds set that figure, which says little of a loosely held atom. Over all the modes, most of which carry little heat, the phonons' widths are on average 30.0% of their frequencies, and would be 14.5% without four-phonon scattering. Four-phonon collisions make 38% of the scattering of those that carry the heat.", "Half of the heat is carried by phonons below 28 cm⁻¹, and nine tenths below 101, in a spectrum that reaches 142. Half is carried by free paths of over 2.7 nm, in modes that hold 1.3% of the heat capacity. Half is carried by phonons that are faster than 1.5 km/s, and half by those that live longer than 1.5 ps. These medians follow whichever modes still carry the heat, so more scattering can raise them.", "By frequency, in steps of 20 cm⁻¹ from zero, the shares of the heat are 36, 17, 12, 15, 10 and 8%, with 3% above 120. By branch, counted from the lowest at each wavevector, the first 6 carry 34, 14, 5, 0, 0 and 1%, and the other 30 together 46%.", "These are the 8 modes with the largest shares of the heat on this mesh of 810 wavevectors, each with its number of equivalent wavevectors, its frequency, speed and lifetime, and their joint share: branch 1 at q = (0, 1/5, 0), ×2, 7 cm⁻¹, 1.4 km/s, 100 ps, 2.9%; branch 1 at q = (1/9, 1/5, 0), ×4, 10 cm⁻¹, 1.6 km/s, 40 ps, 2.3%; branch 2 at q = (1/9, 0, −1/9), ×2, 8 cm⁻¹, 1.4 km/s, 82 ps, 2.2%; branch 1 at q = (0, 1/5, 1/9), ×4, 10 cm⁻¹, 1.6 km/s, 37 ps, 2.2%; branch 1 at q = (1/9, 0, −1/9), ×2, 7 cm⁻¹, 1.4 km/s, 72 ps, 1.9%; branch 2 at q = (0, 1/5, 1/9), ×4, 13 cm⁻¹, 2.9 km/s, 7.6 ps, 1.5%; branch 1 at q = (1/9, 1/5, 1/9), ×4, 13 cm⁻¹, 1.4 km/s, 38 ps, 1.4%; branch 2 at q = (1/9, 1/5, 0), ×4, 13 cm⁻¹, 2.9 km/s, 7.0 ps, 1.4%. The modes nearest Γ also stand for the longer waves that the mesh misses, so their shares, and those of the lowest frequencies, depend on the mesh. The four-phonon rates are sampled at random, so the lifetime and share of a mode that is scattered mostly that way can be far off.", "It would be 82% higher without four-phonon scattering, the same with one isotope of each element, and the same by relaxation times, which treat every collision as resisting the flow. The rise without four-phonon scattering is more than those collisions' share suggests, partly since it rests on modes with little other scattering, which are sampled coarsely. Tunnelling between modes gives 43% of it, or 0.21 W/(m K), which is left out of the shares of the heat above. Our own correction for the longest sound waves, which phono3py's mesh samples poorly, gives 5% of the conductivity. In grains of 100 nm, whose walls scatter every phonon, it is 0.45 W/(m K), or 92% as much. That includes 0.21 W/(m K) of tunnelling, which was calculated again with the walls' scattering added to the modes' widths. Of the heat in those grains, tunnelling aside, half is carried below 53 cm⁻¹ and nine tenths below 103, and the lowest three branches carry 46%. With tunnelling, the conductivity within such a grain is 0.47 W/(m K) along a, 0.44 along b and 0.47 along c. Tunnelling isn't calculated again for the mean values without four-phonon scattering and with one isotope of each element, but is held at 0.21 W/(m K).", "By the fitted force constants, the lowest optical mode at Γ is 35 cm⁻¹, with 45% of its kinetic energy on Sn, 43% on Te (27% on Te2 and 17% on Te1) and 12% on Ba; and the lowest mode of the waves that double the cell, at the zone-boundary point q = (1, 0, 0) ≡ (0, 1, 0), is 30 cm⁻¹, with 44% of its kinetic energy on Te (24% on Te1 and 21% on Te2), 31% on Sn and 25% on Ba. Under 40 cm⁻¹ the fit can be off by tens of cm⁻¹, and can hide a weak instability. A mode can be low because its atoms are heavy, so these shares needn't show which atom is held most loosely.", "At 600 K its phonons are strongly damped. Heat then also shifts their frequencies, which is left out, and can change the value by a third or more. This cell is nearly made up of copies of a smaller one, whose branches it folds together, so tunnelling's share isn't settled. In our test, on structures that a learned potential relaxed and with its forces, practically pure MgO, Si and AlN in cells of 16 to 64 atoms got 11 to 25% less conductivity than in their own cells, and up to 22% of it counted as tunnelling, against under 1%.", "A separate calculation of its harmonic spectrum, by frozen waves, found no imaginary mode at its own wavevectors."]}, "run_times": {"this_property": ["Drawing of randomly displaced supercells: 1 s on 4 vCPUs (AMD EPYC).", "r²SCAN+rVV10 single point, 122 runs: from 9 s (36 atoms, 4 k-points) to 56 s (60 atoms, 12 k-points) on 16 vCPUs (AMD EPYC), summing to 35 min.", "r²SCAN DFPT permittivity and Born charges with their ground state (12 atoms, 32 k-points, further k-points of its own for the field's response): 38 s on 16 vCPUs (AMD EPYC).", "phono3py and FourPhonon, phonon Boltzmann transport with three-phonon scattering and randomly sampled four-phonon processes, after a fit of force constants to given forces (12 atoms, 810 three-phonon q-points): 9.6 min on 16 vCPUs (AMD EPYC).", "Together these used 12 vCPU-hours."]}}